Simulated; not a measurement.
{"formula": "Ti2AlN", "space_group": "P6_3/mmc", "property": "the elastic constants, and the bulk, shear and Young's moduli", "method": {"name": "small strains, starting from the crystal as relaxed in r²SCAN+D4", "program": "our DFT code", "run_in": "r²SCAN+D4", "as_run": ["Our DFT code strained the relaxed crystal, in r²SCAN+D4."], "in_general": "The cell is strained slightly along each independent direction, its atoms are relaxed, and the elastic constants are read from the stresses, in the ground state's own method and magnetic order. The moduli are Hill's means for a dense polycrystal at 0 K. They say how a perfect crystal gives at first, and nothing of when it yields or breaks. Our DFT code, VASP or ABINIT gives the forces and stresses, and our own scripts fit the constants to them. Outside our DFT code they also relax the atoms, and they correct VASP's stress for its cutoff."}, "notes": ["Our DFT code strained the relaxed crystal, in r²SCAN+D4."], "values": {"bulk_modulus_in_GPa": 171, "shear_modulus_in_GPa": 133, "Young's_modulus_in_GPa": 316}, "structure": {"cell": {"a": 2.969, "c": 13.582}, "sites": [["Ti", "4f", "1/3", "2/3", 0.5857], ["Al", "2c", "1/3", "2/3", 0.25], ["N", "2a", 0, 0, 0]], "relaxed_in": "r²SCAN+D4", "starting_structure": "a calculated one from the Materials Project"}, "notes_on_the_results": {"notes": ["Elastic constants in GPa (atoms relaxed under strains of about 2%, x along a and y in the plane of a and b): C₁₁ = 345, C₁₂ = 73.5, C₁₃ = 95.2, C₃₃ = 317, C₄₄ = 141.", "A polycrystal, by Hill's mean: bulk modulus 171 GPa, shear modulus 133 GPa, Young's modulus 316 GPa, Poisson's ratio 0.19.", "A scan of these strained cells with the program dftd4 found no sharp step in D4."]}, "run_times": {"this_calculation": ["Our DFT code, r²SCAN+D4 relaxation in a fixed cell for the elastic constants, 5 runs (8 atoms, 2,645 k-points): from 9 s (2 steps) to 86 s (5 steps) on 16 vCPUs, summing to 2.7 min.", "dftd4, D4 dispersion coefficients under strain (8 atoms): 1 s on 4 vCPUs (AMD EPYC).", "Together these used 44 vCPU-minutes."]}}